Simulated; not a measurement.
{"formula": "La4Ni3Ge", "space_group": "Pmm2", "property": "Bader charges", "method": {"name": "r²SCAN, with Bader's analysis of the density", "program": "our DFT code", "known_error": "In our tests on over 100 crystals, our DFT code's and VASP's mean charges of an element differed by 0.01 e in the median, and by about 0.3 e at most, in perchlorates, where our DFT code's match a calculation with all the electrons."}, "notes": ["Sites are numbered by element in the order of the structure's list, and are given only where an element's atoms differ by 0.05 e or more.", "A Bader charge is not an oxidation state: in a salt it's usually smaller, and in an alloy it also counts how the atoms share the space.", "Our own script averages the atoms' charges, and gives any maximum of the density on a bond between two like atoms of a non-metal or metalloid to those atoms.", "Electrons between the atoms, as in an electride, count as an atom's unless the density has a maximum there."], "values": {"mean_charges_e": {"La": 1.12, "Ni": -1.05, "Ge": -1.32}, "charges_of_unlike_sites_e": {"La1": 1.23, "La2": 1.09, "La3": 0.99, "La4": 1.15, "Ni1": -1.07, "Ni2": -1.08, "Ni3": -0.99}, "mean_basin_volumes_Å3": {"La": 24.9, "Ni": 20.8, "Ge": 26.8}}, "structure": {"cell": {"a": 4.366, "b": 4.411, "c": 9.816}, "sites": [["La", "1a", 0, 0, 0], ["La", "1b", 0, 0.5, 0.3107], ["La", "1c", 0.5, 0, 0.4888], ["La", "1d", 0.5, 0.5, 0.7725], ["Ni", "1a", 0, 0, 0.6884], ["Ni", "1b", 0, 0.5, 0.5876], ["Ni", "1c", 0.5, 0, 0.2062], ["Ge", "1d", 0.5, 0.5, 0.09]], "relaxed_in": "r²SCAN", "starting_structure": "a calculated one from the Alexandria database"}, "ground_state": {"method": "r²SCAN", "program": "our DFT code", "energy_above_hull_meV_per_atom": 43, "magnetic_order": "none"}, "run_times": {"this_property": ["Our DFT code, r²SCAN single point with Bader charges (8 atoms, 486 k-points): 91 s on 4 vCPUs (AMD EPYC)."]}}